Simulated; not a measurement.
{"material": "amorphous Si₉₁Mg₉ oxynitride with 82% N", "family": "silicate glasses and oxynitrides", "design": {"base": "Si", "second": "Mg", "second_percent": 9, "third": null, "third_percent": 0, "fourth": null, "fourth_percent": 0, "nitrogen": 82}, "nominal_atomic_percent": {"Mg": 3.82, "N": 47.17, "O": 10.36, "Si": 38.65}, "method": "One cell of this glass, which learned potentials quenched from the melt and DFT then relaxed. One cell's values scatter about the glass's. Springs kept the hot anions from pairing. So fast a quench leaves more disorder than a real glass has, and the composition may really crystallise or unmix. VASP then calculated the cells in r²SCAN+rVV10 at one k-point, without spin. A cell counts as relaxed if no force is over 0.15 eV/Å. A learned potential proposes how the ions follow a strain or a field, and directions in which it slides are pinned. That can leave one cell's modulus a fifth too high. The moduli are Voigt's averages, an upper bound. Neighbours are counted within 1.32 times the cation's usual distance to its three nearest anions, and their means are over the cations. The mean bond length averages each kind of bond's median. The formation energy is from the elements' crystals and molecules, whose runs had their own cutoff and k-meshes, with no correction. The electrons' responses are plain r²SCAN's. The spectrum is of independent electrons on a finer mesh, with the empty bands raised by HSE06's shift. Tauc's line is fitted where α is 30,000 to 200,000 per cm, and no gap is given where it ends well below the cells' lowest transitions. The index is at 633 nm, from ε∞ in a finite field, with that spectrum's dispersion.", "check_against_measurements": {"summary": "Against measurements on dense films and bulk glasses of oxides and oxynitrides, this method's mean error, and its root-mean-square error in a change, were: density 1% low and 5% (45 cases); Young's modulus 18% low and 21% (29 cases); index 1% high and 3% (34 cases); dielectric constant κ 3% low and 37% (76 cases); Tauc gap 13% low and 23% (31 cases, and 1 with no value). Over amorphous materials of all sorts, they were 1% high and 2% for 50 bond lengths, and 1% high and 13% for 53 coordination numbers. No formation energy or thermal conductivity was compared.", "properties": {"density": {"bar": "met", "least_change_taken_as_resolved": "12%"}, "Young's modulus": {"bar": "missed, with an error in a change of 21% (23% among films), against a bar of 11% and 64% for predicting no change", "least_change_taken_as_resolved": "26%"}, "refractive index": {"bar": "missed, with an error in a change of 4.1% among films, against a bar of 3.5% and 19% for predicting no change", "least_change_taken_as_resolved": "7%"}, "dielectric constant κ": {"bar": "missed, with an error in a change of 37% (45% among films), against a bar of 15% and 90% for predicting no change", "least_change_taken_as_resolved": "45%"}, "Tauc gap": {"bar": "missed, with an error in a change of 23%, against a bar of 9% and 39% for predicting no change", "least_change_taken_as_resolved": "26%"}, "mean bond length": {"bar": "missed, with an error in a change of 2.7% among films, against a bar of 2% and 22% for predicting no change", "least_change_taken_as_resolved": "4%"}, "mean coordination number": {"bar": "missed, with an error in a change of 13% (15% among films), against a bar of 10% and 69% for predicting no change", "least_change_taken_as_resolved": "17%"}}}, "atoms_in_the_cell": {"Mg": 4, "N": 48, "O": 10, "Si": 39}, "density_g_per_cm3": 2.996, "youngs_modulus_gpa": 221.398, "mean_coordination": 4.047, "mean_bond_length_angstrom": 1.772, "formation_energy_ev_per_atom": -1.347, "static_dielectric_constant": 8.441, "refractive_index": 1.973, "tauc_gap_ev": 4.326, "bulk_modulus_gpa": 144.4, "shear_modulus_gpa": 88.953, "electronic_dielectric_constant": 3.788, "hse06_gap_between_levels_at_gamma_ev": 3.998, "failures": [], "structure_from_the_learned_potential": {"cubic_cell_side_angstrom": 10.396, "positions_angstrom": {"Mg": [[4.527, 8.673, 10.308], [5.494, 3.624, 3.179], [3.526, 5.686, 9.551], [0.744, 2.306, 3.467]], "N": [[7.429, 3.716, 0.287], [4.74, 3.95, 1.259], [10.256, 2.561, 9.772], [0.319, 7.792, 0.069], [3.337, 1.656, 1.219], [0.508, 10.275, 8.8], [5.709, 8.538, 2.281], [7.773, 3.836, 3.039], [6.526, 6.585, 4.232], [8.132, 1.504, 9.238], [1.556, 2.463, 5.272], [8.076, 9.063, 0.722], [2.693, 5.097, 5.092], [7.618, 0.294, 5.946], [8.359, 6.623, 9.66], [3.684, 2.85, 3.711], [4.203, 8.484, 4.756], [9.932, 1.718, 7.031], [5.644, 0.146, 0.602], [10.281, 8.886, 3.103], [0.153, 4.623, 3.854], [0.138, 7.07, 7.561], [5.077, 2.301, 9.273], [1.487, 3.719, 1.433], [3.366, 10.199, 9.524], [2.774, 3.645, 9.644], [8.344, 8.902, 8.057], [1.225, 7.46, 5.15], [9.191, 2.118, 4.379], [7.858, 0.158, 2.685], [1.639, 6.216, 2.653], [4.363, 6.445, 3.105], [2.247, 1.693, 7.848], [8.894, 7.656, 5.416], [6.121, 7.691, 9.33], [6.804, 6.05, 1.385], [2.798, 8.736, 2.354], [3.722, 3.657, 6.825], [4.715, 0.658, 5.982], [9.544, 5.368, 1.381], [7.484, 6.5, 7.059], [5.551, 5.149, 9.265], [0.582, 5.252, 9.608], [4.847, 6.274, 6.395], [5.734, 8.64, 6.817], [2.471, 6.241, 7.661], [2.624, 9.167, 7.054], [0.314, 10.296, 1.187]], "O": [[6.247, 0.116, 8.329], [0.777, 4.107, 7.276], [3.504, 6.971, 0.547], [4.515, 0.289, 3.224], [8.426, 4.851, 5.429], [6.502, 2.014, 4.148], [1.884, 0.664, 3.197], [10.211, 9.979, 5.467], [8.984, 2.115, 1.676], [6.555, 2.406, 6.957]], "Si": [[1.693, 7.695, 6.842], [7.763, 6.354, 5.367], [4.297, 9.464, 6.193], [1.043, 2.51, 6.817], [6.195, 1.341, 5.667], [5.961, 7.109, 7.496], [1.337, 9.647, 2.466], [9.806, 1.296, 8.664], [7.037, 9.667, 7.194], [3.405, 1.398, 2.918], [1.413, 5.913, 4.349], [2.957, 3.328, 5.155], [10.206, 8.485, 4.75], [5.993, 6.876, 2.601], [4.299, 9.101, 3.178], [9.013, 3.919, 4.279], [6.679, 6.176, 10.011], [4.868, 6.909, 4.767], [0.435, 9.354, 10.195], [9.209, 9.678, 1.945], [7.819, 8.283, 9.602], [3.026, 7.007, 2.097], [4.32, 0.892, 0.019], [7.934, 4.763, 1.609], [3.526, 2.77, 8.274], [0.871, 5.566, 7.985], [8.661, 2.517, 0.121], [9.893, 6.356, 10.368], [0.582, 4.973, 2.214], [7.966, 1.878, 3.112], [2.242, 0.019, 8.285], [9.222, 0.886, 5.708], [6.583, 1.67, 8.421], [3.193, 3.33, 0.999], [8.912, 7.514, 7.182], [3.477, 5.328, 6.589], [1.058, 3.688, 10.11], [6.71, 9.805, 1.584], [5.689, 3.781, 10.265]]}}, "structure_relaxed_by_dft": {"cubic_cell_side_angstrom": 10.392, "positions_angstrom": {"Mg": [[4.538, 8.666, 10.316], [5.507, 3.627, 3.171], [3.526, 5.675, 9.541], [0.751, 2.306, 3.473]], "N": [[7.422, 3.715, 0.291], [4.741, 3.941, 1.262], [10.246, 2.557, 9.771], [0.3, 7.808, 0.071], [3.338, 1.649, 1.228], [0.509, 10.275, 8.788], [5.714, 8.527, 2.28], [7.776, 3.836, 3.045], [6.514, 6.54, 4.239], [8.115, 1.524, 9.219], [1.553, 2.481, 5.275], [8.069, 9.069, 0.715], [2.702, 5.102, 5.091], [7.612, 0.307, 5.932], [8.351, 6.624, 9.656], [3.692, 2.849, 3.711], [4.191, 8.473, 4.756], [9.92, 1.721, 7.025], [5.635, 0.126, 0.592], [10.275, 8.878, 3.095], [0.151, 4.626, 3.855], [0.139, 7.068, 7.556], [5.066, 2.298, 9.271], [1.489, 3.715, 1.437], [3.349, 10.18, 9.526], [2.77, 3.639, 9.644], [8.341, 8.909, 8.04], [1.226, 7.46, 5.148], [9.194, 2.11, 4.375], [7.86, 0.154, 2.686], [1.644, 6.209, 2.65], [4.358, 6.462, 3.098], [2.245, 1.696, 7.847], [8.89, 7.64, 5.405], [6.118, 7.687, 9.311], [6.803, 6.047, 1.385], [2.797, 8.734, 2.341], [3.721, 3.657, 6.826], [4.708, 0.664, 5.967], [9.537, 5.37, 1.384], [7.478, 6.5, 7.059], [5.548, 5.141, 9.265], [0.579, 5.256, 9.614], [4.838, 6.28, 6.405], [5.738, 8.643, 6.791], [2.465, 6.236, 7.664], [2.629, 9.162, 7.049], [0.321, 10.304, 1.19]], "O": [[6.234, 0.117, 8.308], [0.765, 4.103, 7.296], [3.508, 6.962, 0.536], [4.523, 0.281, 3.225], [8.426, 4.829, 5.442], [6.502, 2.014, 4.136], [1.889, 0.663, 3.217], [10.201, 9.962, 5.475], [8.958, 2.11, 1.668], [6.535, 2.415, 6.947]], "Si": [[1.694, 7.692, 6.841], [7.762, 6.334, 5.373], [4.292, 9.464, 6.181], [1.038, 2.512, 6.82], [6.187, 1.349, 5.657], [5.955, 7.119, 7.489], [1.339, 9.646, 2.466], [9.793, 1.294, 8.656], [7.036, 9.666, 7.172], [3.414, 1.391, 2.926], [1.418, 5.915, 4.347], [2.963, 3.329, 5.155], [10.201, 8.477, 4.741], [5.993, 6.865, 2.607], [4.302, 9.088, 3.178], [9.013, 3.91, 4.282], [6.672, 6.178, 10.004], [4.857, 6.897, 4.77], [0.482, 9.366, 10.191], [9.208, 9.671, 1.93], [7.822, 8.291, 9.585], [3.022, 7.008, 2.087], [4.307, 0.877, 0.026], [7.933, 4.762, 1.613], [3.523, 2.77, 8.271], [0.866, 5.569, 7.991], [8.651, 2.518, 0.112], [9.885, 6.364, 10.371], [0.582, 4.971, 2.216], [7.968, 1.865, 3.114], [2.237, 0.02, 8.272], [9.221, 0.884, 5.704], [6.565, 1.672, 8.414], [3.194, 3.324, 1.008], [8.906, 7.511, 7.177], [3.48, 5.327, 6.592], [1.054, 3.687, 10.108], [6.704, 9.796, 1.587], [5.688, 3.778, 10.266]]}}, "run_times": ["melt and quench on the learned potential PET-MAD-S 1.6 (with VASP's single points, to correct its pressure), 5 runs (99 to 101 atoms): 6,084 to 7,688 s each on 4 vCPUs (AMD EPYC).", "r²SCAN+rVV10 relaxation in VASP, 6 runs (97 to 101 atoms): 164 to 398 s each on 16 vCPUs (AMD EPYC, Intel Xeon).", "r²SCAN response to a field in VASP, 4 runs (97 to 101 atoms): 509 to 838 s each on 16 vCPUs (AMD EPYC, Intel Xeon).", "r²SCAN+rVV10 force constants in VASP, 4 runs (97 to 101 atoms): 297 to 389 s each on 16 vCPUs (AMD EPYC, Intel Xeon).", "r²SCAN+rVV10 elastic constants in VASP, 6 runs (97 to 101 atoms): 520 to 752 s each on 16 vCPUs (AMD EPYC, Intel Xeon).", "HSE06 levels in VASP, 4 runs (97 to 101 atoms): 86 to 117 s each on 16 vCPUs (AMD EPYC, Intel Xeon).", "r²SCAN optical spectrum in VASP, 4 runs (97 to 101 atoms): 307 to 663 s each on 16 vCPUs (AMD EPYC, Intel Xeon).", "melt and quench on the learned potential PET-MAD-S 1.6 (97 atoms): 3,723 s on 4 vCPUs (AMD EPYC)."]}